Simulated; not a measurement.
{"material": "amorphous Sb₅₈Se₂₇S₁₅", "family": "infrared chalcogenide glasses", "design": {"base": "Sb", "second": "S", "second_percent": 15, "third": "Se", "third_percent": 27, "fourth": null, "fourth_percent": 0}, "nominal_atomic_percent": {"S": 15.0, "Sb": 58.0, "Se": 27.0}, "method": "A learned potential (a NEP) cooled 6 melts of about 100 atoms (starting temperature 1200 K) at 0.7 K/ps, under 0.3 GPa, and another, PET-MAD, annealed them. r²SCAN+rVV10 then relaxed each glass's atoms and volume at 0 K. The melts were cooled under a load, which was chosen to bring six trial glasses near their measured densities. So fast a quench leaves more disorder than a real glass has, and the composition may really crystallise or unmix. The cells were relaxed in r²SCAN+rVV10 at one k-point, without spin, first by VASP and then more tightly by our DFT code, which moved a cell's atoms by up to 1.11 Å. The density, the neighbours, the spectrum and HSE06's levels are our DFT code's, of the cells as it left them. The moduli, the formation energy and any dielectric constant are VASP's, of the cells as VASP had left them. A cell counts as relaxed if no force is over 0.15 eV/Å. A learned potential proposes how the ions follow a strain or a field, and directions in which it slides are pinned. That can leave one cell's modulus a fifth too high. The moduli are Voigt's averages, an upper bound. Neighbours are counted within 0.4 Å of the sum of their covalent radii but not across four-membered rings, and their means are over the atoms. The mean bond length averages each kind of bond's median. The formation energy is from the elements' crystals and molecules, whose runs had their own cutoff and k-meshes, with no correction. The electrons' responses are plain r²SCAN's. The spectrum is our DFT code's, of independent electrons on a 2×2×2 mesh, with the empty bands raised by HSE06's shift. Tauc's line is fitted where α is 100,000 to 400,000 per cm. The index is at 1550 nm, from that spectrum alone. The index leaves out the defects' absorption, below the Tauc gap or under 0.25 eV in r²SCAN. A nearly gapless cell's index can be a fifth from the others'. In plain r²SCAN the mean gap of the cells is 0.61 eV at Γ, but 0.37 eV on the spectrum's mesh, so a gap at Γ can overstate a cell's band gap.", "check_against_measurements": {"summary": "Against measurements on chalcogenide films and glasses, this method's mean error, and its root-mean-square error in a change, were: density 3% low and 4% (32 cases, and 1 with no value); Young's modulus 14% low and 20% (32 cases); index 7% high and 11% (18 cases); dielectric constant κ 4% high and 24% (8 cases, and 2 with no value); Tauc gap 22% low and 29% (27 cases). Over amorphous materials of all sorts, they were 1% high and 2% for 50 bond lengths, and 1% high and 13% for 53 coordination numbers. Between like materials the Tauc gap did no better than predicting no change. There were too few cases to judge dielectric constant κ. No formation energy or thermal conductivity was compared. The check didn't have our DFT code's relaxation, spectra and levels, so the errors with those are untested.", "properties": {"density": {"bar": "met", "least_change_taken_as_resolved": "10%"}, "Young's modulus": {"bar": "missed, with an error in a change of 20%, against a bar of 13% and 44% for predicting no change", "least_change_taken_as_resolved": "22%"}, "refractive index": {"bar": "missed, with an error in a change of 11%, against a bar of 3.5% and 22% for predicting no change", "least_change_taken_as_resolved": "13%"}, "mean bond length": {"bar": "missed, with an error in a change of 2.7% among films, against a bar of 2% and 22% for predicting no change", "least_change_taken_as_resolved": "4%"}, "mean coordination number": {"bar": "missed, with an error in a change of 13% (15% among films), against a bar of 10% and 69% for predicting no change", "least_change_taken_as_resolved": "17%"}}, "failed": {"Tauc gap, between like materials": "an error in a change of 29%, against a bar of 9% and 24% for predicting no change"}}, "density_g_per_cm3": {"mean": 5.332, "standard_error": 0.033, "cells": 6}, "youngs_modulus_gpa": null, "refractive_index": {"mean": 4.297, "standard_error": 0.094, "cells": 6}, "tauc_gap_ev": {"mean": 0.628, "standard_error": 0.047, "cells": 6}, "mean_coordination": {"mean": 2.683, "standard_error": 0.022, "cells": 6}, "mean_bond_length_angstrom": {"mean": 2.703, "standard_error": 0.004, "cells": 6}, "formation_energy_ev_per_atom": {"mean": -0.079, "standard_error": 0.003, "cells": 6}, "reuss_lower_bound_on_youngs_modulus_gpa": null, "neighbours": {"S": {"Sb": {"number": 2.067, "median_distance_angstrom": 2.497}}, "Sb": {"S": {"number": 0.534, "median_distance_angstrom": 2.497}, "Sb": {"number": 1.644, "median_distance_angstrom": 2.91}, "Se": {"number": 0.957, "median_distance_angstrom": 2.641}}, "Se": {"Sb": {"number": 2.056, "median_distance_angstrom": 2.641}}}, "spectrum": {"note": "Near and below the gap it includes the defect states that so fast a quench leaves. There one cell's transition can dominate, and so coarse a mesh can exaggerate it. Points that those lowest transitions dominate are left out.", "photon_energy_ev": [0.1, 1.1, 1.6, 2.1, 2.6, 3.1, 3.6], "epsilon_2": [0.0, 5.792, 10.569, 13.534, 15.761, 16.49, 15.936]}, "each_cells_hse06_gap_between_levels_at_gamma_ev": [1.114, 0.824, 0.808, 0.954, 0.673, 0.603], "hse06_shift_of_the_spectrum_ev": 0.268, "each_cells_refractive_index": [3.97, 4.618, 4.358, 4.352, 4.158, 4.406], "notes_on_the_results": {"why_null": "Values of youngs_modulus_gpa and reuss_lower_bound_on_youngs_modulus_gpa that aren't known to be sound are left out.", "remarks": ["Cell 1 gave no response to a field. The electrons didn't reach self-consistency.", "Cell 2 gave no response to a field. As VASP had left it, its gap in r²SCAN is under 0.25 eV, which is too narrow for a finite field.", "Cell 3 gave no response to a field. As VASP had left it, its electrons didn't converge along every axis, and its response is left out.", "Cell 4 gave no response to a field. The electrons didn't reach self-consistency.", "HSE06's highest filled and lowest empty levels at Γ may be a defect's.", "HSE06's shift is how much further apart it puts the six levels on each side of the gap, on average, than r²SCAN does.", "Tauc's line is fitted to the cells' mean r²SCAN spectrum of independent electrons, raised by HSE06's shift, where α is 100,000 to 400,000 cm⁻¹.", "The cells that have a spectrum have a mean density of 5.332 g/cm³.", "These cells' mean spectrum absorbs at the index's wavelength (α is about 50,000 cm⁻¹), so that figure is the real part."]}, "run_times": ["melt and quench on a learned NEP in LAMMPS, and an anneal on PET-MAD-S 1.6, 6 runs (100 atoms): 786 to 1,435 s each on 4 vCPUs (AMD EPYC, Intel Xeon).", "r²SCAN+rVV10 relaxation in our DFT code, 6 runs (100 atoms): 71 to 181 s each on 8 vCPUs (AMD EPYC).", "r²SCAN optical spectrum and HSE06 levels in our DFT code, 6 runs (100 atoms): 106 to 223 s each on 16 vCPUs (AMD EPYC)."]}